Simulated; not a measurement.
{"formula": "HfCu6Si2", "space_group": "P4/mmm", "property": "relaxed structure and formation energy", "method": {"name": "r²SCAN", "program": "dft", "known_error": "On alloys and other crystals with few anions or none in our tests, it missed measured formation enthalpies by 0.05 eV per atom and volumes by 1.5% on average. Its competing phases and elements may have used any of our builds. Put on one zero, their energies agreed within 0.13 meV per atom in nine of ten, but about one magnetic run in fifty ended in another state."}, "notes": ["A learned potential took the relaxation's first steps, and DFT finished it. No distortion of lower symmetry was looked for, except any that an order of spins or orbitals brings, so the crystal may be unstable against one.", "The values with spin–orbit coupling rest on a further run, with no atom moved. All the others leave it out.", "The hull is built from a list of measured and predicted phases of these elements, in the same method. Most of those were relaxed by a learned potential and then loosely by DFT, which in a few left the potential's cell as it was.", "In our tests the cohesive energies of 22 transition metals missed by 0.4 eV per atom on average, and a compound carries its elements' errors in proportion.", "The states at the Fermi level are averaged over about 0.1 eV.", "A label such as Cu1 counts that element's sites, in the structure's order.", "The formation energy is relative to hcp Hf, fcc Cu and diamond Si.", "Our list of phases has no other structure of this formula, so none was compared."], "structure": {"cell": {"a": 3.692, "c": 8.53}, "sites": [["Hf", "1a", 0, 0, 0], ["Cu", "1b", 0, 0, 0.5], ["Cu", "1d", 0.5, 0.5, 0.5], ["Cu", "4i", 0, 0.5, 0.296], ["Si", "2h", 0.5, 0.5, 0.134]], "relaxed_in": "r²SCAN", "before_relaxation": {"source": "a calculated one from the Alexandria database", "space_group": "P4/mmm", "cell": {"a": 3.707, "c": 8.71}, "sites": [["Hf", "1a", 0, 0, 0], ["Cu", "1b", 0, 0, 0.5], ["Cu", "1d", 0.5, 0.5, 0.5], ["Cu", "4i", 0, 0.5, 0.2939], ["Si", "2h", 0.5, 0.5, 0.1317]]}}, "values": {"formation_energy_eV_per_atom": -0.211, "energy_above_hull_meV_per_atom": 48, "cohesive_energy_eV_per_atom": 4.55, "band_gap_eV": 0.0, "states_at_fermi_level_per_eV_per_atom": 0.33, "unenhanced_sommerfeld_coefficient_mJ_per_K2_per_mol_of_atoms": 0.78, "density_g_per_cm3": 8.8, "volume_Å3_per_atom": 12.92, "magnetic_order": "none", "formation_energy_with_spin_orbit_eV_per_atom": -0.21, "band_gap_with_spin_orbit_eV": 0.0, "states_at_fermi_level_with_spin_orbit_per_eV_per_atom": 0.33, "dimensions_of_bonding": 3, "is_polar": false, "nearest_neighbours_Å": {"Si–Si": 2.29, "Cu–Si": 2.31, "Cu–Cu": 2.54, "Hf–Si": 2.85}, "neighbours": {"Hf": "8 Si at 2.85 Å, 8 Cu at 3.13 Å and 4 Hf at 3.69 Å", "Cu1": "12 Cu (8 at 2.54 and 4 at 2.61 Å) [cuboctahedron]", "Cu2": "12 Cu (8 at 2.54 and 4 at 2.61 Å) [cuboctahedron]", "Cu3": "2 Si at 2.31 Å (106° apart), 8 Cu (4 at 2.54 and 4 at 2.61 Å) and 2 Hf at 3.13 Å", "Si": "1 Si at 2.29 Å, 4 Cu at 2.31 Å and 4 Hf at 2.85 Å"}, "lowest_mixture_of_other_formulas": [{"formula": "HfCu4Si2", "space_group": "P4_2/mnm", "share_of_atoms": 0.778, "formation_energy_eV_per_atom": -0.333, "structure_is_from": "Alexandria"}, {"formula": "Cu", "share_of_atoms": 0.222}], "energy_above_that_mixture_meV_per_atom": 48}, "notes_on_the_results": {"notes": ["The relaxed crystal is itself among the listed phases, one from Alexandria.", "No lower state came from starting with parallel spins."]}, "run_times": {"relaxation_and_ground_state": ["The learned potential PET-MAD, first guess at the structure, which DFT may not use (9 atoms): 15 s on 4 vCPUs (AMD EPYC).", "r²SCAN single point, 5 runs (9 atoms): from 8 s (256 k-points, light settings) to 14 s (768 k-points) on 4 vCPUs (AMD EPYC), summing to 60 s.", "r²SCAN relaxation (9 atoms, 294 k-points, 6 steps): 18 s on 4 vCPUs (AMD EPYC).", "r²SCAN relaxation (9 atoms, 768 k-points, 6 steps): 13 s on 16 vCPUs (AMD EPYC).", "r²SCAN single point with band energies (9 atoms, 384 k-points, bands at 186 k-points): 11 s on 16 vCPUs (AMD EPYC).", "r²SCAN single point with density of states (9 atoms, 216 k-points, 1,728-point k-mesh for the density of states): 17 s on 4 vCPUs (AMD EPYC).", "r²SCAN+SOC single point with density of states (9 atoms, 216 k-points, 1,728-point k-mesh for the density of states): 21 s on 16 vCPUs (AMD EPYC).", "Together these used 19 vCPU-minutes."]}}